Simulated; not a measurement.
{"formula": "FeScO3", "space_group": "R3c", "property": "Bader charges", "method": {"name": "r²SCAN+U (U = 2.5 eV on Fe), with Bader's analysis of the density", "program": "our DFT code", "known_error": "In our tests on over 100 crystals, our DFT code's and VASP's mean charges of an element differed by 0.01 e in the median, and by about 0.3 e at most, in perchlorates, where our DFT code's match a calculation with all the electrons."}, "notes": ["A Bader charge is not an oxidation state: in a salt it's usually smaller, and in an alloy it also counts how the atoms share the space.", "Our own script averages the atoms' charges, and gives any maximum of the density on a bond between two like atoms of a non-metal or metalloid to those atoms.", "The remaining notes are on the crystal's structure and ground state.", "The measured crystal that matches it was made under high pressure, and may be only metastable at normal pressure.", "Another structure of this formula, one from the Materials Project in space group P6_3cm, lies 8 meV per atom below the crystal.", "A real form can lie above another if it is made at high pressure or temperature. DFT can also misrank two forms, as r²SCAN puts rutile above anatase, and hcp Co above bcc.", "In our tests on oxides, the gap in r²SCAN with a U missed measured ones by 0.5 eV on average, and was about as often too wide as too narrow.", "r²SCAN+U can choose the wrong magnetic order, or give one to a crystal that really has none."], "structure": {"cell": {"a": 5.202, "c": 13.935}, "sites": [["Fe", "6a", 0, 0, 0], ["Sc", "6a", 0, 0, 0.2113], ["O", "18b", 0.0194, 0.3104, 0.1036]], "relaxed_in": "r²SCAN+U (U = 2.5 eV on Fe)", "starting_structure": "a measured one from the Crystallography Open Database"}, "values": {"mean_charges_e": {"Fe": 1.9, "Sc": 2.11, "O": -1.34}, "mean_basin_volumes_Å3": {"Fe": 7.8, "Sc": 8.4, "O": 12.7}}, "ground_state": {"method": "r²SCAN+U", "program": "our DFT code", "energy_above_hull_meV_per_atom": 31, "magnetic_order": "antiferromagnetic"}, "run_times": {"this_property": ["Our DFT code, r²SCAN+U single point with Bader charges (10 atoms, 7×7×7 k-mesh, spin-polarised): 63 s on 4 vCPUs (AMD EPYC)."]}}